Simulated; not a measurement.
{"what": "Decomposition of Ir(CH2CHCHCH2)Cp in the gas", "formula": "IrC9H11", "abbreviations": {"Cp": "cyclopentadienyl, C5H5"}, "about": "The first step by which one uncharged molecule falls into two, in the gas, which competes with atomic layer deposition. Routes of several steps, chains of radicals, reactions between molecules and those on surfaces weren't searched, and any of them can be far faster. The molecule is a precursor, a co-reactant or a possible by-product of a cycle that deposits a conductor, and may never have been made. Formulas show which atoms are joined, and no multiple bonds.", "method": {"program": "Our DFT code, in Gaussian basis sets, with all electrons and scalar relativity (X2C), but for the values that are marked as in plane waves.", "search": "The learned potential OrbMol-v2 searched each species' shapes, conformers and spins. It also ranked the breaking of every bond outside a ring, and the usual eliminations, in which an atom or group moves through a ring of up to six to another that then leaves. It sought the saddles of up to six with low products. DFT followed the loss of each ligand from a metal, and what the potential found likeliest of the rest. Retro-ene steps, those that break two bonds of a ring, and most within one alkyl group weren't searched.", "structures": "The lowest few forms of each low spin, and the saddles, were relaxed in PBE0-D3(BJ), which also gave the harmonic vibrations. That used x2c-TZVPPall on C and H, and the energies' basis on other atoms.", "energies": "Single points on those structures, each with a search for lower electronic states, in x2c-TZVPPall (quadruple zeta from K on) with added diffuse functions, and with no counterpoise correction. Open shells are unrestricted, and so is a singlet where that lowers it. Each species has the spin that is lowest in ωB97M-V, which is the main method, and a saddle has the molecule's. ωB97M(2) is a double hybrid, which can fail badly for a partly filled d shell.", "CCSD(T)": "On restricted Hartree–Fock orbitals, in x2c-TZVPPall, plus MP2's change on going to x2c-QZVPPall with added diffuse functions. Hf to Hg instead have cc-pwCVTZ-PP and cc-pwCVQZ-PP, with core potentials. The valence is correlated, with any shells just under it. It isn't extrapolated to a complete basis.", "ωB97M-V in PySCF": "A repeat in a second code, PySCF, on the same structures, in def2-TZVPPD, which has core potentials beyond Kr and otherwise no relativity.", "plane_waves": "Four functionals that are used on metals' surfaces are shown for comparison, and enter no rate. They are PAW single points on the same structures and spins, with 10 Å or more between periodic images, and cutoffs centred on 510 or 570 eV. RPBE has no dispersion, and optB88-vdW is close kin to rev-vdW-DF2, so their agreement shows little.", "thermal_terms": "An ideal gas of rigid rotors with unscaled harmonic vibrations, in one conformer. The entropy of modes under about 100 cm⁻¹ is damped by Grimme's formula. All the methods share these terms, and the spin–orbit shift.", "charges_and_bond_orders": "Intrinsic charges come from our DFT code's own form of intrinsic atomic orbitals, and bond orders are Wiberg–Mayer indices in similar orbitals.", "rates": "A channel with a saddle has transition-state theory's rate, with no tunnelling. One without is a rough ceiling, as no path was calculated: the equilibrium constant, times the rate at which its products would rejoin at every collision of hard spheres 5 Å across. That ceiling and kT/h cap every channel. A barrier to rejoining, a change of spin or the need to line up can make the real rate lower by powers of ten. Each is then slowed to 100 Pa of N2 by Lindemann and Hinshelwood's formula, with strong collisions and harmonic states. They're forward rates alone, and an error of 10 kJ/mol changes one 8-fold at 300 °C. The shared entropies' error can be tenfold too, and isn't in the spread."}, "check_against_measurements": "On 25 measured binding enthalpies of neutral ligands (mostly CO on transition metals, and amines and ethers on group 13), ωB97M-V is off by a mean of 13 kJ/mol (12%), and misses the marks that were set beforehand. On 36 measured main-group bond enthalpies (nearly all to H, halogens or alkyls, and none of them to Ga or In), ωB97M-V is off by a mean of 10 kJ/mol (3.1%), and passes the marks that were set beforehand. On 30 measured transition metals' bond enthalpies (nearly all to F, Cl or methyl, and none of them to Zr or Hf), ωB97M-V is off by a mean of 18 kJ/mol (4.8%), and passes the marks that were set beforehand. Those had too few cases like this molecule's fastest channel to check it. Against 5 measured rates of silanes' and aluminium alkyls' eliminations at high pressure, the rates were off by a mean factor of 18.1 in ωB97M-V, 19.8 in PBE0-D3(BJ) and 86.0 in r²SCAN-D4. As free-energy barriers, in ωB97M-V, 8 differences between them of over 0.2 eV (0.68 on average) were 29% off, and 100% had the right sign. So ωB97M-V missed our pass mark (tenfold, with differences under 50% off and 85% right in sign). No transition metal's rate was checked, nor the slowing at low pressure.", "searched": {"starts_of_the_molecule": 42, "channels_ranked_by_the_learned_potential": 8, "saddles_sought": 0, "saddles_that_it_found": 0}, "doubts": ["Some of these results are doubtful; see the notes after them."], "channels": [{"reaction": "Ir(CH2CHCHCH2)Cp → IrCp + CH2CHCHCH2", "how": "a ligand leaves the metal", "products_less_the_molecule": {"enthalpy_at_298_K_kJ_per_mol": {"ωB97M-V": 450.8, "PBE0-D3(BJ)": 462.6, "r²SCAN-D4": 450.4, "ωB97M(2)": 492.3, "CCSD(T)": 464.7, "ωB97M-V in PySCF": 438.3}, "agreement": "They agree on its sign, and span 54 kJ/mol, or 12% of ωB97M-V's.", "the_same_in_plane_waves": {"rev-vdW-DF2": 447.6, "r²SCAN+rVV10": 454.9, "optB88-vdW": 429.9, "RPBE": 381.1}, "spin–orbit_shift_within_those_kJ_per_mol (self-consistent two-component PBE0's)": -12.7, "PBE0-D3(BJ)_entropy_at_298_K_and_1_bar_J_per_mol_K": 211}, "spin": "Reaching the products' lowest spins needs a change of spin, whose crossing wasn't calculated.", "ceiling_on_the_forward_rate_at_300_°C": {"log10_per_s_in_100_Pa_of_N2": {"ωB97M-V": -20.2, "PBE0-D3(BJ)": -21.3, "r²SCAN-D4": -20.2, "ωB97M(2)": -24.0, "CCSD(T)": -21.5}, "in_ωB97M-V": {"at_high_pressure": {"log10_per_s": -20.2, "Arrhenius_energy_kJ_per_mol": 449, "log10_of_the_prefactor_per_s": 20.7}, "log10_of_the_share_of_10_Pa_of_this_reactant_that_this_step_alone_would_split_at_equilibrium": -13.0}}}, {"reaction": "Ir(CH2CHCHCH2)Cp → Ir(CH2CHCHCH)Cp + H", "how": "a covalent bond breaks", "products_less_the_molecule": {"enthalpy_at_298_K_kJ_per_mol": {"ωB97M-V": 416.2, "PBE0-D3(BJ)": 401.0, "r²SCAN-D4": 393.1, "ωB97M(2)": 415.1, "CCSD(T)": 413.0, "ωB97M-V in PySCF": 416.1}, "agreement": "They agree on its sign, and span 23 kJ/mol, or 6% of ωB97M-V's.", "the_same_in_plane_waves": {"rev-vdW-DF2": 402.6, "r²SCAN+rVV10": 393.0, "optB88-vdW": 398.6, "RPBE": 379.1}, "spin–orbit_shift_within_those_kJ_per_mol (self-consistent two-component PBE0's)": -0.4, "PBE0-D3(BJ)_entropy_at_298_K_and_1_bar_J_per_mol_K": 128}, "ceiling_on_the_forward_rate_at_300_°C": {"log10_per_s_in_100_Pa_of_N2": {"ωB97M-V": -20.5, "PBE0-D3(BJ)": -19.2, "r²SCAN-D4": -18.4, "ωB97M(2)": -20.4, "CCSD(T)": -20.2}, "in_ωB97M-V": {"at_high_pressure": {"log10_per_s": -20.5, "Arrhenius_energy_kJ_per_mol": 418, "log10_of_the_prefactor_per_s": 17.6}, "log10_of_the_share_of_10_Pa_of_this_reactant_that_this_step_alone_would_split_at_equilibrium": -13.5}}}, {"reaction": "Ir(CH2CHCHCH2)Cp → Ir(CH2CHCHCH2) + Cp", "how": "a ligand leaves the metal", "products_less_the_molecule": {"enthalpy_at_298_K_kJ_per_mol": {"ωB97M-V": 532.9, "PBE0-D3(BJ)": 522.0, "r²SCAN-D4": 497.9, "ωB97M(2)": 564.5, "CCSD(T)": 531.3, "ωB97M-V in PySCF": 519.2}, "agreement": "They agree on its sign, and span 67 kJ/mol, or 13% of ωB97M-V's.", "the_same_in_plane_waves": {"rev-vdW-DF2": 495.8, "r²SCAN+rVV10": 501.3, "optB88-vdW": 477.2, "RPBE": 430.3}, "spin–orbit_shift_within_those_kJ_per_mol (self-consistent two-component PBE0's)": -9.4, "PBE0-D3(BJ)_entropy_at_298_K_and_1_bar_J_per_mol_K": 221}, "ceiling_on_the_forward_rate_at_300_°C": {"log10_per_s_in_100_Pa_of_N2": {"ωB97M-V": -27.3, "PBE0-D3(BJ)": -26.3, "r²SCAN-D4": -24.1, "ωB97M(2)": -30.2, "CCSD(T)": -27.2}, "in_ωB97M-V": {"at_high_pressure": {"log10_per_s": -27.3, "Arrhenius_energy_kJ_per_mol": 530, "log10_of_the_prefactor_per_s": 21.0}, "log10_of_the_share_of_10_Pa_of_this_reactant_that_this_step_alone_would_split_at_equilibrium": -16.5}}}], "these_channels_together": {"conditions": "10 Pa of the vapour in 100 Pa of N2. In ωB97M-V at 300 °C the fastest is Ir(CH2CHCHCH2)Cp → IrCp + CH2CHCHCH2, which has only a ceiling. It's for single molecules, with no oligomer counted.", "fastest_of_them_at_300_°C": {"ωB97M-V": "Ir(CH2CHCHCH2)Cp → IrCp + CH2CHCHCH2", "PBE0-D3(BJ)": "Ir(CH2CHCHCH2)Cp → Ir(CH2CHCHCH)Cp + H", "r²SCAN-D4": "Ir(CH2CHCHCH2)Cp → Ir(CH2CHCHCH)Cp + H", "ωB97M(2)": "Ir(CH2CHCHCH2)Cp → Ir(CH2CHCHCH)Cp + H", "CCSD(T)": "Ir(CH2CHCHCH2)Cp → Ir(CH2CHCHCH)Cp + H"}, "log10_of_the_ceiling_on_the_forward_rate_per_s": {"100 °C": {"ωB97M-V": -40.9, "PBE0-D3(BJ)": -38.8, "r²SCAN-D4": -37.7, "ωB97M(2)": -40.8, "CCSD(T)": -40.5}, "200 °C": {"ωB97M-V": -28.4, "PBE0-D3(BJ)": -26.9, "r²SCAN-D4": -26.0, "ωB97M(2)": -28.5, "CCSD(T)": -28.2}, "300 °C": {"ωB97M-V": -20.1, "PBE0-D3(BJ)": -19.2, "r²SCAN-D4": -18.4, "ωB97M(2)": -20.4, "CCSD(T)": -20.2}, "400 °C": {"ωB97M-V": -14.1, "PBE0-D3(BJ)": -13.7, "r²SCAN-D4": -13.0, "ωB97M(2)": -14.8, "CCSD(T)": -14.5}}, "spread_across_methods_in_powers_of_ten": {"100 °C": 3.2, "200 °C": 2.4, "300 °C": 2.0, "400 °C": 1.7}, "°C_at_which_the_ceiling_on_the_forward_rate_reaches_0.01_per_s": {"ωB97M-V": 765, "PBE0-D3(BJ)": 780, "r²SCAN-D4": 755, "ωB97M(2)": "over 800", "CCSD(T)": 795}, "°C_at_which_Ir(CH2CHCHCH2)Cp → IrCp + CH2CHCHCH2_alone_would_split_1%_of_10_Pa_of_its_reactant_at_equilibrium": {"ωB97M-V": "over 800", "PBE0-D3(BJ)": "over 800", "r²SCAN-D4": "over 800", "ωB97M(2)": "over 800", "CCSD(T)": "over 800"}}, "species": [{"species": "Ir(CH2CHCHCH2)Cp", "spin_in_ωB97M-V": "singlet", "spins_relaxed_in_DFT": ["singlet"], "in_PBE0-D3(BJ)": {"ligands": [{"ligand": "CH2CHCHCH2", "count": 1, "distances_Å": {"Ir–C": [2.107, 2.107, 2.117, 2.118]}, "summed_bond_order": 2.02, "intrinsic_charge_e": -0.43}, {"ligand": "Cp", "count": 1, "distances_Å": {"Ir–C": [2.178, 2.183, 2.184, 2.247, 2.249]}, "summed_bond_order": 1.42, "intrinsic_charge_e": -0.35}], "centre's_charge_e": {"intrinsic": 0.78, "Bader": 0.56}, "dipole_moment_D": 1.32, "highest_filled_level_eV": -5.71, "orbital_gap_eV": 5.54, "zero_point_energy_kJ_per_mol": 455.9, "entropy_at_298_K_J_per_mol_K": 388, "atoms_Å": "Ir 0.000 0.000 0.000; C -0.590 -0.031 -2.034; H -1.556 -0.500 -2.194; H 0.154 -0.322 -2.768; C -0.521 1.321 -1.557; H 0.177 2.056 -1.939; C -1.313 1.598 -0.406; H -1.231 2.548 0.107; C -2.059 0.482 0.102; H -2.498 0.602 1.087; H -2.673 -0.109 -0.571; C 1.729 -1.330 0.109; H 2.114 -1.853 -0.753; C 0.706 -1.810 0.984; H 0.208 -2.763 0.928; C 0.497 -0.795 1.971; H -0.218 -0.841 2.778; C 1.410 0.271 1.729; H 1.498 1.173 2.313; C 2.173 -0.060 0.577; H 2.945 0.544 0.129"}}, {"species": "IrCp", "spin_in_ωB97M-V": "triplet", "spins_relaxed_in_DFT": ["singlet", "triplet", "quintet"], "other_low_spins'_electronic_energies_over_it_kJ_per_mol": {"broken-symmetry singlet": {"ωB97M-V": 25.7, "PBE0-D3(BJ)": 28.3, "r²SCAN-D4": 26.3, "ωB97M(2)": 25.9}}, "in_PBE0-D3(BJ)": {"ligands": [{"ligand": "Cp", "count": 1, "distances_Å": {"Ir–C": [2.087, 2.088, 2.264, 2.264, 2.332]}, "summed_bond_order": 2.13, "intrinsic_charge_e": -0.32}], "centre's_charge_e": {"intrinsic": 0.33, "Bader": 0.13}, "atoms_Å": "Ir 0.000 0.000 0.000; C 0.293 0.491 2.261; H 1.239 0.689 2.743; C -0.529 1.466 1.642; H -0.347 2.528 1.614; C -1.633 0.784 1.037; H -2.477 1.245 0.549; C -1.482 -0.635 1.327; H -2.196 -1.408 1.090; C -0.290 -0.792 2.101; H 0.103 -1.722 2.478"}}, {"species": "CH2CHCHCH2", "spin_in_ωB97M-V": "singlet", "in_PBE0-D3(BJ)": {"bond_lengths_Å": {"C–H": [1.08, 1.09], "C–C": [1.33, 1.45]}, "atoms_Å": "C 0.000 0.000 0.000; H -0.513 0.907 0.292; H 0.937 0.111 -0.536; C -0.493 -1.204 0.284; H -1.434 -1.285 0.823; C 0.150 -2.450 -0.082; H 1.091 -2.369 -0.620; C -0.343 -3.654 0.203; H -1.278 -3.766 0.740; H 0.170 -4.561 -0.090"}}, {"species": "Ir(CH2CHCHCH2)", "spin_in_ωB97M-V": "doublet", "spins_relaxed_in_DFT": ["doublet", "quartet"], "in_PBE0-D3(BJ)": {"ligands": [{"ligand": "CH2CHCHCH2", "count": 1, "distances_Å": {"Ir–C": [2.019, 2.019, 2.184, 2.185]}, "summed_bond_order": 2.6, "intrinsic_charge_e": -0.18}], "centre's_charge_e": {"intrinsic": 0.18, "Bader": 0.1}, "atoms_Å": "Ir 0.000 0.000 0.000; C 0.396 -1.491 -1.302; H 0.916 -1.215 -2.218; H -0.482 -2.105 -1.499; C 1.244 -1.788 -0.158; H 2.326 -1.774 -0.223; C 0.629 -1.784 1.094; H 1.240 -1.767 1.989; C -0.793 -1.480 1.121; H -1.488 -2.095 0.551; H -1.198 -1.196 2.091"}}, {"species": "Cp", "spin_in_ωB97M-V": "doublet", "in_PBE0-D3(BJ)": {"bond_lengths_Å": {"C–H": [1.08], "C–C": [1.36, 1.37, 1.42, 1.44, 1.47]}, "atoms_Å": "C 0.000 0.000 0.000; H 0.212 0.166 -1.048; C 0.111 0.969 1.029; H 0.420 1.994 0.902; C -0.247 0.355 2.200; H -0.275 0.806 3.182; C -0.596 -1.044 1.906; H -0.916 -1.769 2.640; C -0.442 -1.245 0.572; H -0.614 -2.160 0.027"}}, {"species": "Ir(CH2CHCHCH)Cp", "spin_in_ωB97M-V": "doublet", "spins_relaxed_in_DFT": ["doublet"], "in_PBE0-D3(BJ)": {"ligands": [{"ligand": "Cp", "count": 1, "distances_Å": {"Ir–C": [2.183, 2.184, 2.197, 2.252, 2.264]}, "summed_bond_order": 1.38, "intrinsic_charge_e": -0.33}, {"ligand": "CH2CHCHCH", "count": 1, "distances_Å": {"Ir–C": [2.025, 2.116, 2.125, 2.165]}, "summed_bond_order": 2.12, "intrinsic_charge_e": -0.48}], "centre's_charge_e": {"intrinsic": 0.81, "Bader": 0.59}, "atoms_Å": "Ir 0.000 0.000 0.000; C -1.148 0.334 -1.844; H -1.350 -0.456 -2.549; C 0.014 1.169 -1.843; H 0.822 1.142 -2.555; C -0.112 2.055 -0.730; H 0.603 2.810 -0.443; C -1.356 1.796 -0.084; H -1.737 2.311 0.783; C -1.997 0.733 -0.776; H -2.951 0.296 -0.529; C 1.646 -0.067 1.178; H 2.280 0.728 1.549; C 0.659 -0.728 1.929; H 0.307 -0.423 2.913; C -0.045 -1.741 1.202; H -0.974 -2.149 1.583; C 0.492 -2.066 -0.085; H 1.560 -2.216 -0.189; H -0.120 -2.688 -0.729"}}, {"species": "H", "spin_in_ωB97M-V": "doublet"}], "relaxed_again_in_plane_waves": {"method": "From the same search, relaxed in rev-vdW-DF2 with the spin held, and with vibrations by finite differences. Its entropy is harmonic, at 1 bar, with softer modes raised to 50 cm⁻¹.", "species": [{"species": "Ir(CH2CHCHCH2)Cp", "in_rev-vdW-DF2": {"spin": "singlet", "entropy_at_298_K_J_per_mol_K": 399, "wavenumbers_cm⁻¹_(imaginary_as_negative)": "39 144 147 298 334 352 376 406 426 479 502 574 576 680 775 785 797 805 811 819 822 870 875 881 897 930 948 961 982 988 1015 1035 1038 1038 1096 1143 1163 1237 1329 1338 1348 1395 1401 1402 1445 1461 3003 3006 3064 3073 3082 3087 3136 3138 3148 3156 3164"}}]}, "notes_on_the_results": {"doubts": ["The fastest channel, Ir(CH2CHCHCH2)Cp → IrCp + CH2CHCHCH2, needs a change of spin, so its real rate may be lower by many powers of ten."]}, "run_times": ["search over shapes, conformers and spins, with the learned potential OrbMol-v2, 6 runs (10 to 21 atoms): 17 to 199 s each on 4 vCPUs (AMD EPYC, Intel Xeon).", "rev-vdW-DF2 relaxations and vibrations in plane waves, in our DFT code (21 atoms): 1,134 s on 8 vCPUs (AMD EPYC).", "single points in four functionals in plane waves, in our DFT code, 8 runs (1 to 21 atoms): 71 to 140 s each on 8 vCPUs (AMD EPYC).", "PBE0-D3(BJ) relaxations and vibrations, in our DFT code, 3 runs (11 to 21 atoms): 360 to 783 s each on 8 vCPUs (AMD EPYC).", "single points in four functionals, with PBE0's charges and bond orders, in our DFT code, 4 runs (11 to 21 atoms): 210 to 348 s each on 8 vCPUs (AMD EPYC).", "survey of the ways to fall apart, with the learned potential OrbMol-v2 (21 atoms): 45 s on 4 vCPUs (AMD EPYC).", "PBE0 single points without and with spin–orbit coupling, in our DFT code, 2 runs (20 to 21 atoms): 17 to 94 s each on 8 vCPUs (AMD EPYC).", "CCSD(T) in a triple-zeta basis, and MP2 in a quadruple-zeta one, in our DFT code, 2 runs (20 to 21 atoms): 25 to 88 s each on one H200.", "PBE0 single points without and with spin–orbit coupling, in our DFT code, 5 runs (1 to 11 atoms): 4 to 81 s each on 4 vCPUs (AMD EPYC).", "CCSD(T) in a triple-zeta basis, and MP2 in a quadruple-zeta one, in our DFT code, 2 runs (11 atoms): 461 to 926 s each on 16 vCPUs (AMD EPYC).", "PBE0-D3(BJ) relaxations and vibrations, in our DFT code, 4 runs (1 to 11 atoms): 3 to 748 s each on 4 vCPUs (AMD EPYC).", "single points in four functionals, with PBE0's charges and bond orders, in our DFT code, 4 runs (1 to 11 atoms): 4 to 373 s each on 4 vCPUs (AMD EPYC).", "CCSD(T) in a triple-zeta basis, and MP2 in a quadruple-zeta one, in our DFT code, 2 runs (10 atoms): 15 to 84 s each on 8 vCPUs (AMD EPYC).", "CCSD(T) in a triple-zeta basis, and MP2 in a quadruple-zeta one, in our DFT code (1 atoms): 2 s on 4 vCPUs (AMD EPYC)."]}